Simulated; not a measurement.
{"material": "amorphous SiO₂/largely crystalline HfO₂ with an oxide layer of 75% Pa and 25% Nb", "family": "dipole layers between amorphous silica and largely crystalline hafnia", "design": {"dopant": "Nb", "codopant": "Pa", "share": 75}, "added_cations_1e14_per_cm2": {"Nb": 1.81, "Pa": 5.44}, "method": "Learned potentials made this structure. NEP89 quenched the two films, and PET-MAD relaxed them, and then, with every mass set to 25 u, melted the middle of the stack at 5000 K, held it at 3200 K for 4.5 ps, cooled it to 1400 K in 9 ps and then to 100 K, and relaxed it. r²SCAN at 500 eV (PAW, Γ point, dipole correction) then relaxed it for up to 12 steps, towards 0.12 eV/Å. Atoms tagged 0 stayed where the potentials put them, and those tagged 2 moved as one body. The undoped stacks' and crystalline oxides' values were calculated beforehand in the DFT code, with the same PAW files. A threshold shift is the vacuum step of a blank, which is the same stack with a layer of HfO₂, less this stack's.", "check_against_measurements": "This method missed its check: for six elements, differences between mean shifts were 0.32 V off, where 0.25 was allowed and predicting no change gives 0.44. That supports a large change's direction, and not its size. The other quantities are unchecked. No measured shift was compared for Nb. No measured shift was compared for Pa.", "limits": "There is no silicon channel, gate metal or fixed charge, and the layer was put at the interface by hand. The potentials have no explicit long-range electrostatics. PET-MAD's energies favour large dipoles more than r²SCAN's do, so it probably exaggerates differences between layers. The slab's free faces can set its gap. The melt's height is fixed by an assumed volume for each oxide, which the added thickness mostly repeats.", "note": "This is one small glass. Its step scatters from glass to glass by 0.6 to 1.2 V, depending on the layer, so only the mean of many is a prediction. A state's shares are as the DFT code divides it among the atoms, and another division would give other shares.", "zero_of_the_shifts": "The blank only adds HfO₂ to HfO₂, which should shift nothing, yet its vacuum step lies 0.26 ± 0.05 V from that of the stack with no layer, for an unknown cause. So the zero of these shifts is unsure by about that much, and those from the blank were mostly more negative than the measured ones. This layer's mean shift is negative from the blank and positive from the stack with no layer, so the calculation doesn't show which way it moves a threshold.", "threshold_shift_of_all_cells_V": {"mean": -0.155, "standard_error": 0.06, "cells": 128, "mean_from_the_stack_with_no_layer": 0.11}, "r2SCAN": {"vacuum_step_hafnia_less_silica_eV": -1.26, "slab_gap_eV": 2.567, "highest_filled_state_shares": {"O": 0.9, "Si": 0.01, "Hf": 0.02, "Pa": 0.07, "Nb": 0.0}, "lowest_empty_state_shares": {"O": 0.1, "Si": 0.0, "Hf": 0.0, "Pa": 0.89, "Nb": 0.0}, "threshold_shift_V": -0.358, "largest_force_left_eV_per_angstrom": 0.074, "dopants": {"Nb": {"effective_coordination_number": 4.56, "oxygen_bond_angstrom": 1.903, "share_of_its_oxygens_on_Si": 0.1, "share_of_its_oxygens_on_Hf": 0.7}, "Pa": {"effective_coordination_number": 5.29, "oxygen_bond_angstrom": 2.173, "share_of_its_oxygens_on_Si": 0.29, "share_of_its_oxygens_on_Hf": 0.61}}, "Si_O_Si_bridges": 41, "oxygens_on_one_Si": 14, "O_O_bonds": 0}, "structure_from_the_learned_potentials": {"cell_angstrom": [10.5, 10.5, 30.0], "elements": "O O O O O O Si Si O Si Si O Si Si O O O Si O O O O O Si O Si O O O O O O Si O O Si Si Si O Si O O O O Si O O O Si O O Si Si Si O Si O O O Si O Si O O O Si O O O Si O O O Hf O Hf O O Hf O O O O O Hf Hf O O O O O O Hf O Hf O O O O Hf O O O O O O Hf Hf Hf Hf O O Hf O O O Hf Hf O O O Hf O O O Hf Hf Hf O Hf O O O Hf Hf O O Hf O O O O O Hf O O Pa O Pa O O O O O Pa Nb Nb O Pa Pa O O O O O O O O Pa O O O", "tags": "0100101101011100000011111000011001011101100101010000111000100011111111112112211222121222121121121111222111121211222221222121222221211211121121111111111111111111111111111111", "positions_angstrom": [[6.141, 8.973, 7.444], [10.305, 3.471, 12.333], [9.391, 1.949, 9.204], [10.166, 5.298, 6.398], [0.871, 7.629, 9.937], [6.963, 2.756, 8.557], [8.352, 3.195, 9.278], [8.851, 2.556, 16.171], [1.742, 6.793, 5.626], [4.38, 8.749, 10.623], [8.683, 5.002, 7.004], [8.91, 0.28, 11.278], [8.978, 3.431, 13.274], [0.359, 6.38, 16.134], [5.403, 3.307, 6.599], [3.148, 7.397, 7.803], [1.824, 9.548, 8.127], [3.17, 6.574, 6.398], [3.683, 3.306, 8.577], [4.172, 9.455, 9.193], [9.349, 3.38, 14.847], [8.199, 2.024, 13.029], [6.185, 7.464, 13.166], [3.491, 3.286, 10.211], [4.464, 7.145, 10.381], [0.199, 6.823, 6.148], [8.494, 9.266, 6.72], [4.538, 7.1, 5.67], [6.724, 8.22, 5.149], [1.919, 2.847, 15.759], [3.973, 1.938, 10.985], [7.877, 6.436, 6.783], [0.592, 8.653, 8.714], [1.931, 3.492, 10.666], [10.077, 9.801, 9.198], [9.035, 0.399, 9.685], [0.187, 6.941, 11.239], [6.079, 9.031, 12.879], [7.638, 0.006, 8.958], [8.055, 5.238, 11.321], [4.748, 1.729, 14.663], [3.407, 5.007, 6.65], [8.854, 4.558, 8.578], [1.13, 5.728, 11.775], [5.357, 8.448, 6.087], [9.236, 6.251, 10.894], [4.016, 9.436, 6.429], [5.766, 9.295, 11.303], [8.147, 7.855, 5.938], [7.968, 3.675, 6.319], [6.979, 1.038, 6.611], [7.304, 10.127, 7.432], [2.177, 4.158, 14.87], [5.215, 5.748, 10.086], [7.343, 9.969, 13.282], [4.506, 4.257, 7.565], [0.11, 7.644, 7.55], [5.345, 5.358, 8.479], [8.202, 4.86, 12.917], [3.329, 9.028, 7.878], [9.567, 7.525, 5.17], [6.842, 2.643, 6.947], [8.089, 3.696, 10.77], [1.611, 10.399, 18.965], [3.224, 9.323, 11.597], [8.562, 0.454, 12.838], [4.366, 4.547, 10.768], [6.21, 5.841, 16.931], [6.669, 5.855, 10.785], [1.239, 4.135, 11.99], [0.023, 8.098, 12.321], [10.125, 5.206, 17.025], [10.363, 3.656, 24.849], [6.976, 9.462, 19.108], [10.478, 2.604, 20.447], [10.361, 10.346, 23.324], [5.112, 9.228, 23.036], [10.142, 2.307, 17.162], [3.472, 9.175, 19.521], [5.111, 6.506, 22.837], [5.112, 3.977, 23.027], [6.859, 3.657, 24.847], [10.153, 7.461, 15.13], [8.611, 9.232, 23.031], [5.017, 1.332, 20.757], [6.861, 5.095, 23.317], [10.364, 6.462, 24.789], [10.359, 1.213, 24.801], [0.144, 10.086, 16.721], [1.61, 9.227, 23.032], [6.415, 4.352, 14.667], [1.334, 5.484, 15.171], [1.61, 7.754, 24.421], [3.337, 5.353, 21.086], [0.271, 8.75, 18.504], [8.612, 3.982, 23.035], [2.514, 8.06, 14.219], [5.504, 2.956, 19.773], [1.548, 0.574, 12.713], [1.58, 1.227, 16.905], [5.119, 1.256, 22.84], [8.611, 6.509, 22.835], [3.358, 8.902, 24.851], [0.911, 7.405, 17.243], [3.289, 0.083, 21.118], [8.7, 8.493, 17.956], [5.301, 6.737, 20.756], [1.611, 2.508, 24.426], [6.4, 6.435, 14.874], [5.111, 7.756, 24.424], [10.298, 5.374, 21.217], [8.142, 2.963, 19.622], [10.364, 5.093, 23.318], [3.362, 6.46, 24.793], [1.616, 6.504, 22.835], [10.36, 8.904, 24.848], [3.361, 10.341, 23.323], [8.751, 1.335, 20.677], [6.861, 6.463, 24.792], [6.862, 8.905, 24.85], [8.612, 1.261, 22.84], [1.53, 6.521, 20.737], [1.613, 3.974, 23.031], [10.401, 0.166, 21.203], [3.363, 3.654, 24.848], [3.362, 5.092, 23.318], [8.61, 7.759, 24.419], [5.113, 2.509, 24.422], [3.364, 1.212, 24.792], [6.766, 4.136, 18.588], [1.607, 1.254, 22.843], [6.883, 0.384, 21.146], [1.809, 2.504, 18.616], [6.862, 10.347, 23.325], [8.595, 6.549, 20.726], [5.162, 10.452, 19.312], [7.841, 3.471, 17.029], [8.612, 2.508, 24.426], [8.506, 0.208, 19.09], [3.211, 2.554, 20.786], [6.866, 1.214, 24.8], [3.575, 0.924, 17.268], [1.945, 7.88, 19.379], [1.542, 1.278, 20.544], [8.361, 5.454, 19.058], [8.171, 1.132, 15.833], [8.538, 9.508, 16.06], [5.184, 5.448, 19.181], [3.403, 3.986, 19.179], [4.852, 7.475, 15.61], [1.444, 5.069, 19.3], [6.425, 9.731, 17.038], [3.537, 8.669, 17.401], [2.406, 0.083, 15.21], [4.393, 10.034, 16.019], [5.117, 3.359, 15.48], [4.624, 6.805, 17.422], [3.284, 5.566, 17.539], [10.099, 3.986, 18.752], [3.435, 0.72, 12.688], [2.162, 3.755, 13.276], [10.157, 7.74, 20.219], [4.876, 9.746, 13.757], [3.715, 7.943, 21.072], [9.684, 10.385, 13.886], [7.098, 7.98, 20.555], [6.852, 5.416, 21.264], [5.123, 3.337, 17.338], [0.937, 9.011, 14.039], [3.766, 4.557, 15.041], [7.669, 7.811, 15.358], [5.198, 7.91, 18.965]]}, "structure_after_r2SCAN": {"cell_angstrom": [10.5, 10.5, 30.0], "elements": "O O O O O O Si Si O Si Si O Si Si O O O Si O O O O O Si O Si O O O O O O Si O O Si Si Si O Si O O O O Si O O O Si O O Si Si Si O Si O O O Si O Si O O O Si O O O Si O O O Hf O Hf O O Hf O O O O O Hf Hf O O O O O O Hf O Hf O O O O Hf O O O O O O Hf Hf Hf Hf O O Hf O O O Hf Hf O O O Hf O O O Hf Hf Hf O Hf O O O Hf Hf O O Hf O O O O O Hf O O Pa O Pa O O O O O Pa Nb Nb O Pa Pa O O O O O O O O Pa O O O", "tags": "0100101101011100000011111000011001011101100101010000111000100011111111112112211222121222121121121111222111121211222221222121222221211211121121111111111111111111111111111111", "positions_angstrom": [[6.141, 8.973, 7.444], [10.363, 3.484, 12.344], [9.391, 1.949, 9.204], [10.166, 5.298, 6.398], [0.891, 7.648, 9.942], [6.963, 2.756, 8.557], [8.352, 3.198, 9.282], [8.964, 2.753, 16.24], [1.742, 6.793, 5.626], [4.427, 8.782, 10.624], [8.683, 5.002, 7.004], [8.947, 0.315, 11.286], [9.044, 3.488, 13.294], [0.481, 6.572, 16.203], [5.403, 3.307, 6.599], [3.148, 7.397, 7.803], [1.824, 9.548, 8.127], [3.17, 6.574, 6.398], [3.683, 3.306, 8.577], [4.172, 9.455, 9.193], [9.439, 3.5, 14.863], [8.253, 2.083, 13.057], [6.237, 7.559, 13.204], [3.532, 3.308, 10.213], [4.482, 7.175, 10.401], [0.199, 6.823, 6.148], [8.494, 9.266, 6.72], [4.538, 7.1, 5.67], [6.724, 8.22, 5.149], [2.038, 3.043, 15.814], [4.054, 1.972, 10.988], [7.877, 6.436, 6.783], [0.592, 8.653, 8.714], [1.985, 3.483, 10.716], [10.077, 9.801, 9.198], [9.039, 0.404, 9.683], [0.212, 6.97, 11.255], [6.124, 9.111, 12.861], [7.638, 0.006, 8.958], [8.08, 5.264, 11.317], [4.841, 1.843, 14.718], [3.407, 5.007, 6.65], [8.854, 4.558, 8.578], [1.159, 5.749, 11.754], [5.357, 8.448, 6.087], [9.254, 6.298, 10.912], [4.016, 9.436, 6.429], [5.835, 9.309, 11.275], [8.147, 7.855, 5.938], [7.968, 3.675, 6.319], [6.979, 1.038, 6.611], [7.304, 10.127, 7.432], [2.273, 4.337, 14.897], [5.235, 5.775, 10.086], [7.382, 10.051, 13.274], [4.506, 4.257, 7.565], [0.11, 7.644, 7.55], [5.345, 5.358, 8.479], [8.248, 4.891, 12.913], [3.329, 9.028, 7.878], [9.567, 7.525, 5.17], [6.842, 2.643, 6.947], [8.105, 3.717, 10.771], [1.685, 10.717, 18.955], [3.32, 9.454, 11.601], [8.616, 0.516, 12.847], [4.386, 4.577, 10.771], [6.382, 6.1, 17.002], [6.695, 5.882, 10.775], [1.286, 4.17, 12.012], [0.122, 8.119, 12.359], [10.238, 5.39, 17.06], [10.492, 4.01, 24.893], [7.093, 9.732, 19.124], [10.603, 2.89, 20.525], [10.49, 10.7, 23.368], [5.24, 9.582, 23.081], [10.261, 2.527, 17.228], [3.606, 9.478, 19.559], [5.24, 6.86, 22.881], [5.241, 4.33, 23.071], [6.988, 4.011, 24.891], [10.301, 7.66, 15.19], [8.74, 9.585, 23.075], [5.152, 1.636, 20.799], [6.99, 5.449, 23.362], [10.493, 6.816, 24.833], [10.488, 1.567, 24.845], [0.196, 10.281, 16.739], [1.739, 9.58, 23.076], [6.502, 4.496, 14.77], [1.455, 5.674, 15.23], [1.739, 8.108, 24.465], [3.478, 5.678, 21.103], [0.362, 9.02, 18.533], [8.741, 4.335, 23.079], [2.646, 8.268, 14.25], [5.632, 3.266, 19.812], [1.601, 0.621, 12.726], [1.659, 1.423, 16.96], [5.248, 1.609, 22.884], [8.74, 6.862, 22.879], [3.487, 9.256, 24.895], [0.982, 7.594, 17.347], [3.407, 0.396, 21.142], [8.764, 8.755, 17.988], [5.415, 7.038, 20.8], [1.74, 2.861, 24.47], [6.517, 6.604, 14.942], [5.24, 8.109, 24.468], [10.419, 5.678, 21.247], [8.304, 3.239, 19.644], [10.492, 5.447, 23.362], [3.491, 6.814, 24.837], [1.745, 6.857, 22.879], [10.488, 9.257, 24.892], [3.49, 10.694, 23.367], [8.881, 1.619, 20.731], [6.989, 6.817, 24.836], [6.99, 9.258, 24.894], [8.741, 1.615, 22.884], [1.642, 6.823, 20.768], [1.742, 4.328, 23.075], [10.544, 0.467, 21.25], [3.491, 4.008, 24.892], [3.491, 5.446, 23.362], [8.739, 8.113, 24.464], [5.242, 2.863, 24.466], [3.493, 1.566, 24.836], [6.905, 4.415, 18.618], [1.736, 1.608, 22.887], [7.007, 0.721, 21.214], [1.919, 2.821, 18.663], [6.99, 10.7, 23.369], [8.71, 6.84, 20.766], [5.302, 10.76, 19.357], [7.973, 3.699, 17.088], [8.741, 2.862, 24.47], [8.646, 0.454, 19.168], [3.346, 2.857, 20.805], [6.995, 1.568, 24.844], [3.667, 1.094, 17.286], [2.041, 8.229, 19.459], [1.667, 1.585, 20.569], [8.518, 5.703, 19.104], [8.264, 1.334, 15.915], [8.592, 9.708, 16.085], [5.305, 5.744, 19.201], [3.539, 4.278, 19.222], [5.009, 7.711, 15.677], [1.582, 5.344, 19.351], [6.524, 9.942, 17.043], [3.652, 8.889, 17.448], [2.485, 0.266, 15.228], [4.444, 10.201, 16.014], [5.183, 3.505, 15.528], [4.775, 7.06, 17.494], [3.412, 5.853, 17.577], [10.237, 4.242, 18.832], [3.487, 0.814, 12.692], [2.204, 3.874, 13.322], [10.259, 8.029, 20.248], [4.936, 9.888, 13.71], [3.854, 8.275, 21.109], [9.706, 10.46, 13.933], [7.224, 8.273, 20.586], [6.971, 5.726, 21.301], [5.18, 3.63, 17.389], [1.024, 9.134, 14.029], [3.866, 4.725, 15.024], [7.813, 7.969, 15.34], [5.322, 8.204, 19.021]]}, "run_times": ["melt and quench of 2 cells with the learned potential PET-MAD, 64 runs (172 atoms): 2,257 to 5,533 s each on 4 vCPUs (AMD EPYC, Intel Xeon).", "r²SCAN relaxation, 128 runs (172 atoms): 308 to 2,374 s each on 16 vCPUs (AMD EPYC, Intel Xeon).", "HSE06 single point, 4 runs (172 atoms): 555 to 691 s each on 16 vCPUs (AMD EPYC)."]}